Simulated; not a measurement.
{"formula": "Cd3ZnCl8", "space_group": "R-3m", "property": "band gap", "method": {"name": "HSE06, without phonons or spin–orbit coupling, but for the values that name the coupling", "program": "dft"}, "values": {"band_gap_eV": 5.05, "gap_type": "direct", "valence_top_at": "Γ", "conduction_bottom_at": "Γ", "least_direct_gap_eV": 5.05, "band_gap_with_spin_orbit_eV": 5.03}, "structure": {"cell": {"a": 7.523, "c": 17.482}, "sites": [["Cd", "9d", 0.5, 0, 0.5], ["Zn", "3b", 0, 0, 0.5], ["Cl", "6c", 0, 0, 0.2495], ["Cl", "18h", 0.1576, 0.8424, 0.5803]], "relaxed_in": "r²SCAN+rVV10", "starting_structure": "a calculated one from the Alexandria database"}, "ground_state": {"method": "r²SCAN+rVV10", "program": "dft", "energy_above_hull_meV_per_atom": 13, "band_gap_eV": 4.23, "magnetic_order": "none"}, "notes_on_the_results": {"notes": ["The gap with spin–orbit coupling is HSE06's, less the 0.02 eV that the coupling takes from the gap in r²SCAN on this structure."], "on_the_method": {"known_error": "In our tests on ten ionic halides to which it gave 4 to 6 eV, HSE06 was 1.1 to 2.6 eV narrower than the measured band gap."}}, "run_times": {"this_property": ["HSE06 single point with band energies (12 atoms, 3×3×3 k-mesh, bands at 5 k-points): 16 s on 16 vCPUs (Intel Xeon).", "r²SCAN single point, 2 runs (12 atoms): 9 s (50 k-points) and 11 s (5×5×5 k-mesh) on 4 vCPUs (Intel Xeon).", "r²SCAN single point with band energies, 2 runs (12 atoms, 50 k-points): 13 s (bands at 18 k-points) and 17 s (bands at 32 k-points) on 4 vCPUs (Intel Xeon).", "r²SCAN+SOC single point with band energies (12 atoms, 50 k-points, with a search for the band edges over many further k-points): 12 s on 16 vCPUs (Intel Xeon).", "Together these used 11 vCPU-minutes.", "Of these, the runs added for a study of the band edges with spin–orbit coupling (methods run: r²SCAN, r²SCAN+SOC) used 6.5 vCPU-minutes.", "A calculation may also rest on runs that weren't added for it."]}}